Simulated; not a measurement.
{"formula": "CaLaMnCrO6", "space_group": "Pc", "property": "dielectric response", "method": {"name": "r²SCAN+U (U = 1.7 eV on Mn and 1 eV on Cr) finite displacements for the vibrations and the Born charges, by forces and Berry phases, and HSE06 perturbation theory for the electronic permittivity, at 0 K, in its magnetic order", "program": "dft", "known_error": "In our tests of this method on magnetic insulators in which HSE06 gave a value, most of them with a U, the electronic permittivity was typically 5% from the measured one (12 crystals, whose mean errors reached 10%), and the static one typically 7% (15, many measured at room temperature, whose mean errors reached 21%)."}, "notes": ["Perturbation theory here doesn't take r²SCAN with spin, so the electronic permittivity is HSE06's, on the same structure.", "The indices and the reflectance, at normal incidence, hold well below the gap and above the vibrations, and the polarisability is by Clausius and Mossotti's relation. A single permittivity is a mean over directions, and the single index and the reflectance follow from the mean electronic permittivity. The principal indices are listed lowest first, and the birefringence is their spread.", "Tensors have x along a and y in the plane of a and b, and a Born tensor is that of the atom at its site's listed position, with a row for each direction of the field. An element's sites are numbered in the structure's order.", "The listed frequencies are harmonic, at Γ and transverse, with each degenerate set given once. Stability away from Γ wasn't calculated.", "The static permittivity is for a cell that keeps its shape, so it leaves out any part from a piezoelectric strain.", "The remaining notes are on the crystal's structure and ground state.", "In our tests on oxides, the gap in r²SCAN with a U missed measured ones by 0.5 eV on average, and was about as often too wide as too narrow.", "r²SCAN+U can choose the wrong magnetic order, or give one to a crystal that really has none."], "caution": "Some of these results are doubtful; see the notes after them.", "structure": {"cell": {"a": 5.394, "b": 5.393, "c": 9.325, "beta": 125.25}, "sites": [["Ca", "2a", 0, 0.2159, 0], ["La", "2a", 0.4893, 0.2708, 0.4999], ["Mn", "2a", 0.2432, 0.2505, 0.7503], ["Cr", "2a", 0.7423, 0.2512, 0.2494], ["O", "2a", 0.0563, 0.0229, 0.281], ["O", "2a", 0.4163, 0.4718, 0.2129], ["O", "2a", 0.4834, 0.0313, 0.7189], ["O", "2a", 0.5579, 0.2579, 0.9945], ["O", "2a", 0.9393, 0.2373, 0.505], ["O", "2a", 1.0018, 0.4616, 0.7867]], "relaxed_in": "r²SCAN+U (U = 1.7 eV on Mn and 1 eV on Cr)", "starting_structure": "a calculated one from the Alexandria database"}, "values": {"static_permittivity": 22.5, "electronic_permittivity": 5.5, "ionic_permittivity": 17.0, "refractive_index": 2.34, "principal_refractive_indices": [2.341, 2.343, 2.35], "birefringence": 0.008, "reflectance_below_the_gap": 0.162, "electronic_polarisability_Å3_per_formula_unit": 15.9, "static_permittivity_tensor": [[21.7, 0, -0.2], [0, 23.3, 0], [-0.2, 0, 22.4]], "electronic_permittivity_tensor": [[5.52, 0, -0.01], [0, 5.49, 0], [-0.01, 0, 5.48]], "born_charges_e": [{"site": "Ca", "mean": 2.5, "tensor": [[2.54, 0.13, -0.05], [0.13, 2.5, -0.02], [0.03, -0.05, 2.46]]}, {"site": "La", "mean": 4.34, "tensor": [[4.48, 0.26, -0.09], [0.29, 4.26, 0.01], [0.08, -0.08, 4.29]]}, {"site": "Mn", "mean": 5.12, "tensor": [[5.14, 0.27, -0.41], [-0.2, 5.1, 0.06], [0.32, 0.07, 5.13]]}, {"site": "Cr", "mean": 4.19, "tensor": [[4.21, 0.33, 0.52], [-0.29, 4.18, -0.05], [-0.43, -0.11, 4.18]]}, {"site": "O1", "mean": -2.74, "tensor": [[-3.02, 1.25, -0.12], [1.26, -3.32, -0.39], [-0.15, -0.37, -1.88]]}, {"site": "O2", "mean": -2.64, "tensor": [[-2.99, 1.21, 0.32], [1.24, -3.11, 0.07], [0.31, 0.09, -1.82]]}, {"site": "O3", "mean": -2.74, "tensor": [[-3.24, 1.22, 0.3], [1.26, -3.1, 0.19], [0.32, 0.22, -1.89]]}, {"site": "O4", "mean": -2.64, "tensor": [[-1.62, 0.04, -0.12], [0.11, -2.03, -0.05], [-0.13, -0.06, -4.28]]}, {"site": "O5", "mean": -2.74, "tensor": [[-2.36, 0.03, -0.16], [0.09, -1.5, -0.03], [-0.19, -0.01, -4.37]]}, {"site": "O6", "mean": -2.64, "tensor": [[-3.14, 1.22, -0.19], [1.22, -2.97, -0.23], [-0.17, -0.21, -1.82]]}], "infrared_active_frequencies_cm-1": [98, 108, 115, 137, 148, 151, 167, 169, 169, 179, 180, 183, 191, 205, 210, 224, 233, 260, 262, 277, 282, 284, 298, 303, 321, 333, 336, 340, 346, 349, 366, 368, 377, 382, 396, 404, 410, 413, 425, 441, 443, 453, 458, 484, 519, 532, 541, 548, 549, 553, 565, 595, 596, 598, 704, 736, 758], "permittivity_that_each_adds": [0.09, 0.0, 0.11, 0.0, 0.15, 0.34, 0.13, 0.92, 1.1, 0.18, 1.45, 1.0, 0.0, 0.54, 0.86, 0.01, 0.38, 0.0, 0.0, 0.01, 0.01, 0.03, 0.21, 0.01, 0.61, 0.48, 0.0, 0.01, 0.67, 1.4, 0.64, 0.72, 0.12, 0.02, 0.01, 0.44, 0.81, 1.08, 0.01, 0.03, 0.02, 0.04, 0.06, 0.0, 0.08, 0.03, 0.48, 0.29, 0.04, 0.74, 0.58, 0.0, 0.0, 0.01, 0.0, 0.0, 0.0], "other_optical_frequencies_cm-1": [], "highest_polar_longitudinal_frequency_cm-1": 759}, "ground_state": {"method": "r²SCAN+U", "program": "dft", "energy_above_hull_meV_per_atom": 0, "magnetic_order": "ferrimagnetic"}, "notes_on_the_results": {"notes": ["Of the 17.0 that the ions add to the mean permittivity, 1.45 comes from the vibration at 180 cm⁻¹ (kinetic energy 50% La, 27% O and 11% Mn) and 1.40 from that at 349 cm⁻¹ (53% Cr and 43% O). The lowest vibration that adds 0.1 or more is at 115 cm⁻¹ (89% La), and adds 0.11. The polar vibrations' mean frequency, weighted by what each adds and taken over inverse squares, is 241 cm⁻¹.", "The lowest optical vibration's kinetic energy is 76% La and 16% O, and the highest one's 100% O.", "Where the gap without exact exchange is narrow or closed, as it is here, HSE06's electronic permittivity can be far off.", "For comparison, the crystal was relaxed again and calculated wholly in PBEsol, with a U of 2.8 eV on Cr and 3.9 eV on Mn. Its volume there is 1.2% smaller. Its gap on the k-mesh is then 0.97 eV. That gives a mean electronic permittivity of 6.92 and a static one of 23.3, with the lowest vibration at 99 cm⁻¹. That relaxation, and any run in PBEsol with phonons or Berry phases, count in this record's times, but not in its values."]}, "run_times": {"this_property": ["r²SCAN+U finite-difference Γ-point phonons with their ground state (20 atoms, 72 k-points, spin-polarised): 22 min on 16 vCPUs (Intel Xeon).", "r²SCAN+U single point with Berry-phase polarisation, 61 runs (20 atoms, 144 k-points, spin-polarised): 26 s to 1.8 min each on 16 vCPUs, summing to 59 min.", "HSE06 single point (20 atoms, 24 k-points, spin-polarised): 69 s on 16 vCPUs (Intel Xeon).", "HSE06 DFPT permittivity and Born charges with their ground state (20 atoms, 24 k-points, further k-points of its own for the field's response, spin-polarised): 17 min on 32 vCPUs (Intel Xeon).", "PBEsol+U single point (20 atoms, 36 k-points, spin-polarised): 39 s on 4 vCPUs (Intel Xeon).", "PBEsol+U single point, 2 runs (20 atoms, spin-polarised): 52 s (192 k-points) and 78 s (200 k-points) on 16 vCPUs (Intel Xeon).", "PBEsol+U relaxation, 2 runs (20 atoms, spin-polarised): 16 s (36 k-points, 5 steps) and 23 s (96 k-points, 2 steps) on 16 vCPUs (Intel Xeon).", "PBEsol+U single point with band energies, 3 runs (20 atoms, 200 k-points, spin-polarised): from 46 s (bands at 15 k-points) to 1.8 min (bands at 181 k-points) on 16 vCPUs (Intel Xeon), summing to 3.9 min.", "PBEsol+U DFPT Γ-point phonons, permittivity and Born charges with their ground state (20 atoms, 72 k-points, further k-points of its own for the field's response, spin-polarised): 3.2 min on 16 vCPUs (Intel Xeon).", "Together these used 33 vCPU-hours."]}}